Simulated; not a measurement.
{"formula": "CoCr(BO3)2", "space_group": "R-3", "property": "relaxed structure and formation energy", "method": {"name": "r²SCAN+U (U = 2.3 eV on Co and 1 eV on Cr)", "program": "dft", "known_error": "On oxides and halides with a U in our tests, it missed measured formation enthalpies by 0.03 eV per atom and volumes by 1% on average. Its competing phases and elements may have used any of our builds. Put on one zero, their energies agreed within 0.13 meV per atom in nine of ten, but about one magnetic run in fifty ended in another state."}, "notes": ["A learned potential took the relaxation's first steps, and DFT finished it. No distortion of lower symmetry was looked for, except any that an order of spins or orbitals brings, so the crystal may be unstable against one.", "The hull is built from a list of measured and predicted phases of these elements, in the same method. Most of those were relaxed by a learned potential and then loosely by DFT, which in a few left the potential's cell as it was.", "The energies of the metals with a U, and of O₂, F₂ and Cl₂, each have a shift that is fitted to measured formation enthalpies.", "The formation energy is relative to Co's fitted energy, Cr's fitted energy, α-rhombohedral B and O₂'s fitted energy.", "Our list of phases has no other structure of this formula, so none was compared.", "Its gap is called direct or indirect in the zone of the magnetic cell, which is twice as large as the crystal's primitive cell and folds its bands.", "In our tests on oxides, the gap in r²SCAN with a U missed measured ones by 0.5 eV on average, and was about as often too wide as too narrow.", "r²SCAN+U can choose the wrong magnetic order, or give one to a crystal that really has none."], "values": {"formation_energy_eV_per_atom": -2.219, "energy_above_hull_meV_per_atom": 30, "band_gap_eV": 2.13, "gap_is_direct": false, "least_direct_gap_eV": 2.16, "density_g_per_cm3": 4.57, "volume_Å3_per_atom": 8.3, "magnetic_order": "antiferromagnetic", "kind_of_order_is_decided_in_this_method": true, "net_moment_μB_per_formula_unit": 0.0, "dimensions_of_bonding": 3, "is_polar": false, "nearest_neighbours_Å": {"B–O": 1.37, "Co–O": 1.93, "Cr–O": 2.0}, "neighbours": {"Co": "6 O at 1.93 Å [CoO₆ octahedron]", "Cr": "6 O at 2.00 Å [CrO₆ octahedron]", "B": "3 O at 1.37 Å", "O": "1 B at 1.37 Å, 1 Co at 1.93 Å and 1 Cr at 2.00 Å"}, "shortest_distances_of_other_pairs_Å": {"Co–Cr": 3.51}, "lowest_mixture_of_other_formulas": [{"formula": "CrBO3", "space_group": "R-3c", "share_of_atoms": 0.385, "formation_energy_eV_per_atom": -2.55, "structure_is_from": "the Materials Project"}, {"formula": "CoB4O7", "space_group": "Pbca", "share_of_atoms": 0.369, "formation_energy_eV_per_atom": -2.457, "structure_is_from": "the Materials Project"}, {"formula": "CoCrO4", "space_group": "Cmcm", "share_of_atoms": 0.139, "formation_energy_eV_per_atom": -1.587, "structure_is_from": "the Materials Project"}, {"formula": "Co3O4", "space_group": "Fd-3m", "share_of_atoms": 0.108, "formation_energy_eV_per_atom": -1.309, "structure_is_from": "the Materials Project"}], "energy_above_that_mixture_meV_per_atom": 30}, "structure": {"cell": {"a": 4.525, "c": 14.041}, "sites": [["Co", "3a", 0, 0, 0], ["Cr", "3b", 0, 0, 0.5], ["B", "6c", 0, 0, 0.2535], ["O", "18f", 0.0059, 0.3067, 0.748]], "relaxed_in": "r²SCAN+U (U = 2.3 eV on Co and 1 eV on Cr)", "before_relaxation": {"source": "a calculated one from the Open Quantum Materials Database", "space_group": "R-3", "cell": {"a": 4.531, "c": 14.051}, "sites": [["Co", "3a", 0, 0, 0], ["Cr", "3b", 0, 0, 0.5], ["B", "6c", 0, 0, 0.2547], ["O", "18f", 0.0084, 0.3083, 0.7474]]}}, "notes_on_the_results": {"notes": ["Through its 6 O, Co shares corners with 6 Cr and 6 B. Through its 6 O, Cr shares corners with 6 Co and 6 B. Through its 3 O, B shares corners with 3 Co and 3 Cr.", "Occupations of the d shells' natural orbitals, out of 1 for each spin, with U = 2.3 eV on Co and 1 eV on Cr: Co, 1.00 × 2, 0.99, 0.30, 0.29 in both spins; Cr, majority 0.98 × 3, 0.30 × 2 and minority 0.23 × 2, 0.09, 0.06 × 2."]}, "run_times": {"relaxation_and_ground_state": ["The learned potential PET-OMat, first guess at the structure, which DFT may not use (10 atoms): 9 s on 4 vCPUs (AMD EPYC).", "r²SCAN+U single point, 2 runs (10 atoms, 100 k-points, spin-polarised): 15 to 62 s each on 4 vCPUs (AMD EPYC).", "r²SCAN+U search for the lowest filling of the orbitals, 2 runs (10 atoms, spin-polarised, light settings): 1.9 min (32 k-points) and 2.8 min (25 k-points) on 4 vCPUs (AMD EPYC).", "r²SCAN+U single point, 18 runs: from 6 s (10 atoms, 100 k-points, light settings) to 38 s (10 atoms, 392 k-points, spin-polarised, light settings) on 4 vCPUs (AMD EPYC), summing to 6.0 min.", "r²SCAN+U single point, 6 runs (20 atoms, spin-polarised): from 9 s (64 k-points, light settings) to 87 s (224 k-points) on 16 vCPUs (AMD EPYC), summing to 2.8 min.", "r²SCAN+U relaxation (10 atoms, 100 k-points, spin-polarised, 5 steps): 15 s on 4 vCPUs (AMD EPYC).", "r²SCAN+U relaxation (20 atoms, 64 k-points, spin-polarised, 5 steps): 70 s on 16 vCPUs (AMD EPYC).", "r²SCAN+U single point with band energies, 2 runs (20 atoms, 224 k-points, spin-polarised): 91 s (bands at 30 k-points) and 1.7 min (bands at 195 k-points) on 16 vCPUs (AMD EPYC).", "Together these used 2.7 vCPU-hours."]}}